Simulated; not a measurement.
{"formula": "K2PuSbTe4", "space_group": "P2/m", "property": "refractive index and optical absorption", "method": {"name": "r²SCAN+rVV10 by independent particles, moved to HSE06's gap, without excitons, local fields, phonons or spin–orbit coupling", "program": "dft", "known_error": "We have no test on magnets, and in our tests on 54 other crystals with direct gaps over 1.2 eV, it missed the refractive index measured below the gap by 3% on average."}, "notes": ["Spin–orbit coupling, which is left out, splits a partly filled f shell, and may change the gap and this spectrum markedly.", "The onsets share the error of HSE06's gap. We have no test on such magnets, and in our tests on four magnetic dioxides of actinides HSE06 missed the measured gap by 0.3 eV on average.", "Coordinates of k are in the reciprocal axes of the conventional cell.", "The remaining notes are on the crystal's structure and ground state.", "A partly filled 5f shell has several states in r²SCAN, and a calculation can end in one that is up to 0.1 eV per atom above the lowest, with another gap and another ranking of the magnetic orders.", "The ground state's two gaps alone don't show whether spin–orbit coupling has inverted the bands.", "With moments on an open 5f shell, the gap in r²SCAN+rVV10 was typically one to two thirds of HSE06's in our tests, both without spin–orbit coupling, which may narrow them.", "With spin–orbit coupling a gap in r²SCAN+rVV10 is usually too narrow, unless the bands are inverted, so it needn't be nearer the real one than the gap without.", "r²SCAN+rVV10 can choose the wrong magnetic order, or give one to a crystal that really has none."], "caution": "Some of these results are doubtful; see the notes after them.", "structure": {"cell": {"a": 7.903, "b": 4.508, "c": 8.481, "beta": 107.87}, "sites": [["K", "1a", 0, 0, 0], ["K", "1e", 0.5, 0.5, 0], ["Pu", "1f", 0, 0.5, 0.5], ["Sb", "1g", 0.5, 0, 0.5], ["Te", "2m", 0.2429, 0, 0.7116], ["Te", "2n", 0.2683, 0.5, 0.2888]], "relaxed_in": "r²SCAN+rVV10", "starting_structure": "a calculated one from the Alexandria database"}, "values": {"refractive_index_at_long_wavelengths": 2.87, "electronic_permittivity": 8.25, "refractive_index_at_589_nm": 3.11, "refractive_index_at_589_nm_by_polarisation": {"along b": 2.88, "perpendicular to the ab plane": 2.89, "along a": 3.54}, "birefringence_at_long_wavelengths": 0.398, "birefringence_at_589_nm": 0.656, "abbe_number": null, "onset_of_direct_absorption_at_1_per_μm_eV": 1.86, "onset_above_band_gap_eV": 0.29, "onset_of_direct_absorption_at_10_per_μm_eV": 2.62, "direct_absorption_at_589_nm_per_μm": 4.4, "efficiency_of_an_ideal_solar_cell_0.5_μm_thick_by_direct_absorption_percent": 21.4}, "ground_state": {"method": "r²SCAN+rVV10", "program": "dft", "energy_above_hull_meV_per_atom": 6, "magnetic_order": "ferromagnetic", "kind_of_order_is_decided_in_this_method": false}, "notes_on_the_results": {"notes": ["Every transition is moved up by 0.77 eV, which makes the least direct gap 1.64 eV, as in HSE06. The band gap in HSE06 is 1.57 eV, and without phonons nothing is absorbed between the two.", "The transition across r²SCAN+rVV10's least direct gap, at the zone-boundary point k = (0.5, 0.5, 0), is forbidden or nearly so: its Kane energy 2|p|²/m is under 0.01 eV. The first transition at that point whose mean Kane energy is 1 eV or more lies 1.89 eV higher.", "Some polarisation reaches 1 per μm at 1.84 eV, and at 1.98 eV all of them do, a spread of 0.14 eV. The first polarisation lies along b and the last nearly perpendicular to the ab plane, 90° apart.", "Up to 9 eV, the mean ε₂, smoothed by 0.1 eV, has peaks of 1.8 at 2.0 eV, 14 at 3.8 eV and 6.2 at 7.2 eV.", "Light of 589 nm lies above the direct gap, so the index there is the real part of a complex one, which we haven't tested and which can change fast with the wavelength. The mean index rises by 0.3685 from 656 to 486 nm, for an Abbe number of 5.8, which doesn't count, since the crystal absorbs at or near those wavelengths.", "Sunlight (AM1.5G) offers 26.7 mA/cm² above the band gap of 1.57 eV, of which a film 500 nm thick on a mirror, with no reflection at its front, absorbs 18.5 by direct transitions. With only the radiative loss of a perfect absorber with that gap, a film's efficiency would be 21.4%.", "In a magnet one shift for all transitions is crude, and those within an ion's own shell, which colour many such crystals, are missing. With Pu, spin–orbit coupling could lower the edge by anything from almost nothing to about 1.2 eV, and no value from this spectrum is corrected for that. If p, d or f levels of Pu, Sb and Te form a band edge, spin–orbit coupling mixes them, which can brighten a weak or forbidden transition, though not one that parity forbids, and can shrink the spread between polarisations. r²SCAN+rVV10 misplaces the f levels of Pu, so the transitions from or to them are unreliable.", "The remaining notes are on the crystal's structure and ground state.", "The ground state's moments on plutonium are the spins alone, without the orbital moments that spin–orbit coupling brings. The real moments on plutonium, and their order, may be quite different, or they may vanish.", "The magnetic order is undecided, since the lowest states are too close to rank with confidence.", "The gap depends on the order: in r²SCAN+rVV10 and on the same k-points, another state, with opposed spins and no net moment, has a gap that is 0.09 eV wider."]}, "run_times": {"this_property": ["HSE06 single point with band energies, 3 runs (8 atoms, 45 k-points, spin-polarised): from 3.9 min (bands at 1 k-point) to 14 min (bands at 9 k-points) on 16 vCPUs, summing to 27 min.", "PBEsol+U single point, 2 runs (8 atoms, 12 k-points, spin-polarised): 14 to 26 s each on 4 vCPUs (Intel Xeon).", "PBEsol+U search for the lowest filling of the orbitals (8 atoms, 12 k-points, spin-polarised, light settings): 2.0 min on 4 vCPUs (Intel Xeon).", "r²SCAN+rVV10 single point with independent-particle optics, 2 runs (8 atoms, 128 k-points, spin-polarised): 51 s (1 k-point for the optics, 27 empty bands) and 5.1 min (62 empty bands, k·p interpolation between the k-points) on 16 vCPUs (AMD EPYC).", "Together these used 8.9 vCPU-hours."]}}